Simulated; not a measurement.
{"formula": "SrMn7O12", "space_group": "Im-3", "property": "orbital make-up of the electronic states", "method": {"name": "r²SCAN+U (U = 1.7 eV on Mn), with Löwdin's projections of the states", "program": "our DFT code", "known_error": "In our tests on eleven compounds of Cr to Ni, VASP's U, which acts on other orbitals than our DFT code's, gave the d states 1 to 9 points more of the valence edge, in one made the lowest empty state another band's, and moved the d states' centre up by up to 0.4 eV and the anion's p down by up to 0.6 in the five where those were compared, while another choice of orbitals often changes a share by 10 to 60% of itself."}, "notes": ["Our DFT code projects the states on free atoms' orbitals, made orthogonal by Löwdin's method, and our own script averages over energy, so counts and shares are approximate.", "A shell's centre is the mean energy of the middle 80% of its filled states, over all its element's atoms, and its marks are the means around their 10% and 90% points. Its count includes its share of the bonds, so a formally empty shell has one too.", "What a shell has below the lowest energy that is counted, as in the 2s bands of N, O and F, is left out, so its count can be short.", "Energies are from the Fermi level, and states are counted down to −12 eV. A shell may have gaps between its marks, so its centre is a mean and needn't be a level. Weight in a distant band can pull a mark far out, and the centre too.", "The U lowers the filled states of the shell that it acts on and raises the empty ones, so these figures depend on its size.", "Densities of states are of both spins, and are converged to about 5%, except beside narrow peaks and in dips. Those at the Fermi level are averaged over about 0.1 eV, so beside a steep edge they take in its tail.", "The rest of the states lies in shells that aren't named, such as most elements' outer s, or in no orbital, as between the atoms. Most metals' empty p shells aren't projected on, so their neighbours' counts and shares take in part of that weight.", "The empty d shell of Sr is projected on for the shares, and not for the counts.", "The d shell of Sr is wide enough to take in part of the neighbours' states, so its weight at the Fermi level can be too high.", "The remaining notes are on the crystal's structure and ground state.", "r²SCAN+U can choose the wrong magnetic order, or give one to a crystal that really has none."], "caution": "The crystal's structure or ground state is in some doubt; see the notes after the results.", "structure": {"cell": {"a": 7.426}, "sites": [["Sr", "2a", 0, 0, 0], ["Mn", "6b", 0, 0.5, 0.5], ["Mn", "8c", 0.25, 0.25, 0.25], ["O", "24g", 0, 0.1799, 0.3116]], "relaxed_in": "r²SCAN+U (U = 1.7 eV on Mn)", "starting_structure": "a calculated one from the Materials Project"}, "values": {"filled_shells": {"Mn 3d": {"electrons_per_atom": 4.9, "centre_eV": -4.6, "lower_mark_eV": -6.8, "upper_mark_eV": -2.0}, "O 2p": {"electrons_per_atom": 5.1, "centre_eV": -4.22, "lower_mark_eV": -6.6, "upper_mark_eV": -2.0}}, "states_at_the_fermi_level_per_eV_per_atom": 0.12, "mean_states_per_eV_per_atom_in_ranges_from_the_fermi_level": {"−1.5 to 0 eV": 0.11, "−0.3 to 0 eV": 0.14, "0 to 0.3 eV": 0.12, "0 to 1.5 eV": 0.16}, "shares_at_the_fermi_level_percent": {"Mn 3d": 52, "O 2p": 40, "the rest": 8}, "states_at_the_fermi_level_per_eV_per_atom_of_its_element": {"Sr 4d": 0.006, "Mn 3d": 0.18, "O 2p": 0.083}}, "ground_state": {"method": "r²SCAN+U", "program": "our DFT code", "energy_above_hull_meV_per_atom": 0, "magnetic_order": "ferromagnetic", "kind_of_order_is_decided_in_this_method": false}, "notes_on_the_results": {"notes": ["Within 1.5 eV of the Fermi level the density of states, per eV and atom and averaged over about 0.1 eV, is highest (0.36) at the lower end of that range. Unaveraged, it is under 0.002, as in a gap or a very light band, from about −1.37 to −1.02 eV.", "The remaining notes are on the crystal's structure and ground state.", "The Mn ions lie on a symmetry axis and, by a rough count from the net moment, may have their d level partly filled, and no run started from a Jahn–Teller distortion that alternates from ion to ion. So r²SCAN+U could have missed a gap that needs such a distortion, or an order of the orbitals or charges.", "The electrons with a U may settle in several states, and this is the lowest that a search found in this cell.", "The ground state's Fermi level lies about 1.0 eV above a gap of about 0.4 eV, with 3 electrons between them for every 20 atoms.", "The crystal comes out as a metal with its U, which suits insulators: a U favours moments, and an order of charges or orbitals that would open a gap can be missed."]}, "run_times": {"this_property": ["Our DFT code, r²SCAN+U single point with density of states, 2 runs (20 atoms, 7×7×7 k-mesh, 13×13×13 k-mesh for the density of states, spin-polarised): 37 to 44 s each on 16 vCPUs (AMD EPYC).", "Of these, the runs added for the analysis of the shells (methods run: r²SCAN+U) used 9.9 vCPU-minutes.", "Of these, the runs added for the analysis of the Fermi level (methods run: r²SCAN+U) used 12 vCPU-minutes.", "A calculation may also rest on runs that weren't added for it."]}}